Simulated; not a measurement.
{"material": "amorphous SiO₂/largely crystalline HfO₂ with an oxide layer of 75% Sc and 25% V", "family": "dipole layers between amorphous silica and largely crystalline hafnia", "design": {"dopant": "V", "codopant": "Sc", "share": 75}, "added_cations_1e14_per_cm2": {"Sc": 5.44, "V": 1.81}, "method": "Learned potentials made this structure. NEP89 quenched the two films, and PET-MAD relaxed them, and then, with every mass set to 25 u, melted the middle of the stack at 5000 K, held it at 3200 K for 4.5 ps, cooled it to 1400 K in 9 ps and then to 100 K, and relaxed it. r²SCAN at 500 eV (PAW, Γ point, dipole correction) then relaxed it for up to 12 steps, towards 0.12 eV/Å. Atoms tagged 0 stayed where the potentials put them, and those tagged 2 moved as one body. The undoped stacks' and crystalline oxides' values were calculated beforehand in the DFT code, with the same PAW files. A threshold shift is the vacuum step of a blank, which is the same stack with a layer of HfO₂, less this stack's.", "check_against_measurements": "This method missed its check: for six elements, differences between mean shifts were 0.32 V off, where 0.25 was allowed and predicting no change gives 0.44. That supports a large change's direction, and not its size. The other quantities are unchecked. Measured with Sc alone, in other stacks: −0.05 V for a whole film of its oxide, with fixed charge taken out (Adachi et al., ECS Transactions 11(4), 157, 2007). No measured shift was compared for V.", "limits": "There is no silicon channel, gate metal or fixed charge, and the layer was put at the interface by hand. The potentials have no explicit long-range electrostatics. PET-MAD's energies favour large dipoles more than r²SCAN's do, so it probably exaggerates differences between layers. The slab's free faces can set its gap. The melt's height is fixed by an assumed volume for each oxide, which the added thickness mostly repeats.", "note": "This is one small glass. Its step scatters from glass to glass by 0.6 to 1.2 V, depending on the layer, so only the mean of many is a prediction. A state's shares are as the DFT code divides it among the atoms, and another division would give other shares.", "zero_of_the_shifts": "The blank only adds HfO₂ to HfO₂, which should shift nothing, yet its vacuum step lies 0.26 ± 0.05 V from that of the stack with no layer, for an unknown cause. So the zero of these shifts is unsure by about that much, and those from the blank were mostly more negative than the measured ones. This layer's mean shift is negative from the blank and positive from the stack with no layer, so the calculation doesn't show which way it moves a threshold.", "threshold_shift_of_all_cells_V": {"mean": -0.195, "standard_error": 0.083, "cells": 126, "mean_from_the_stack_with_no_layer": 0.074}, "r2SCAN": {"vacuum_step_hafnia_less_silica_eV": -1.482, "slab_gap_eV": 1.509, "highest_filled_state_shares": {"O": 0.95, "Si": 0.04, "Hf": 0.0, "Sc": 0.02, "V": 0.0}, "lowest_empty_state_shares": {"O": 0.24, "Si": 0.0, "Hf": 0.02, "Sc": 0.02, "V": 0.72}, "threshold_shift_V": 0.144, "largest_force_left_eV_per_angstrom": 0.38, "dopants": {"Sc": {"effective_coordination_number": 5.0, "oxygen_bond_angstrom": 2.082, "share_of_its_oxygens_on_Si": 0.41, "share_of_its_oxygens_on_Hf": 0.63}, "V": {"effective_coordination_number": 4.32, "oxygen_bond_angstrom": 1.78, "share_of_its_oxygens_on_Si": 0.0, "share_of_its_oxygens_on_Hf": 0.8}}, "Si_O_Si_bridges": 42, "oxygens_on_one_Si": 12, "O_O_bonds": 0}, "structure_from_the_learned_potentials": {"cell_angstrom": [10.5, 10.5, 30.0], "elements": "O Si O O O O Si O O O Si O O O Si O O Si O Si O Si O O O Si O Si Si O Si Si O O O O Si O O O O O Si O O O O O Si Si Si Si O O O O O O O O Si O O Si Si Si O O Si O Si O Hf O O O Hf Hf Hf O O O Hf Hf O O O Hf Hf O O Hf O O O O Hf O O Hf Hf Hf O O O O O O Hf O Hf O O O O O Hf O Hf Hf O Hf O Hf O O O O O O Hf O Hf O O O O O Hf Hf O O O O O O O O O Sc V O O Sc O O V O O Sc Sc O O Sc O Sc", "tags": "1010111101100101101110101000101111011100001000010010101001000001011011002222222111221221121211111221122211222111212121212121212122112212121112111111111111111111111111", "positions_angstrom": [[2.238, 0.786, 16.647], [9.276, 6.598, 9.214], [2.573, 0.207, 11.567], [2.996, 5.014, 5.496], [6.564, 2.88, 10.98], [8.487, 0.01, 13.787], [0.222, 5.86, 14.016], [0.235, 9.911, 12.59], [1.563, 6.036, 7.227], [8.79, 6.42, 10.742], [10.171, 2.978, 12.91], [9.256, 2.443, 7.781], [2.486, 1.594, 9.221], [7.804, 8.403, 12.348], [8.118, 1.306, 7.67], [7.178, 0.278, 11.472], [3.468, 6.268, 11.587], [5.619, 5.34, 8.768], [6.004, 9.981, 13.736], [3.387, 0.595, 10.216], [8.584, 2.493, 15.721], [3.418, 9.474, 7.75], [6.955, 0.61, 16.631], [8.483, 7.932, 8.695], [2.379, 9.386, 13.91], [4.455, 5.193, 6.199], [5.246, 6.572, 5.837], [1.819, 4.564, 6.564], [7.315, 9.885, 12.803], [4.248, 5.209, 7.857], [1.8, 9.544, 12.383], [1.304, 3.966, 10.507], [6.364, 3.62, 14.56], [8.642, 3.141, 12.661], [0.328, 7.123, 9.16], [8.356, 4.943, 15.945], [10.08, 0.152, 13.856], [1.012, 5.503, 11.028], [0.644, 3.569, 9.068], [4.739, 2.2, 7.914], [10.146, 8.079, 6.786], [4.772, 8.794, 7.175], [8.266, 6.854, 12.239], [6.522, 4.073, 8.248], [7.016, 1.912, 6.636], [3.622, 9.763, 9.353], [6.17, 6.789, 8.295], [4.876, 1.088, 10.529], [5.922, 2.996, 7.157], [5.887, 7.631, 6.922], [6.492, 1.386, 10.491], [8.675, 8.676, 7.27], [2.938, 3.886, 10.573], [8.685, 10.321, 7.318], [0.647, 2.997, 11.623], [0.257, 4.085, 6.461], [2.465, 3.141, 7.085], [9.544, 6.658, 13.291], [2.119, 8.528, 7.604], [7.323, 1.287, 9.085], [10.026, 3.853, 7.914], [3.101, 0.407, 7.018], [5.366, 3.873, 5.897], [4.077, 4.797, 11.312], [0.922, 7.451, 7.666], [7.404, 3.603, 15.779], [4.536, 4.149, 12.733], [9.201, 5.213, 8.315], [1.925, 6.602, 11.82], [5.316, 5.158, 10.328], [3.167, 1.871, 7.765], [7.318, 8.254, 6.432], [9.679, 2.436, 22.974], [8.324, 9.44, 24.434], [3.073, 5.936, 24.444], [8.324, 5.935, 24.436], [9.692, 5.935, 22.967], [7.022, 4.183, 24.073], [9.692, 9.437, 22.966], [9.036, 4.314, 18.722], [6.064, 0.6, 19.886], [9.249, 7.012, 18.076], [1.777, 7.685, 24.074], [7.029, 7.686, 24.066], [0.155, 9.857, 17.968], [8.265, 0.7, 22.484], [5.874, 2.438, 24.502], [6.432, 1.855, 18.248], [4.558, 7.472, 16.951], [3.016, 4.178, 22.493], [9.866, 9.719, 20.696], [1.769, 0.688, 24.081], [4.182, 9.291, 16.147], [4.551, 9.24, 20.943], [2.55, 2.928, 18.486], [4.721, 7.849, 18.901], [7.742, 5.906, 17.688], [0.621, 2.436, 24.504], [5.544, 4.183, 22.689], [0.039, 6.165, 19.309], [0.274, 2.986, 19.146], [4.439, 5.936, 22.972], [0.296, 4.183, 22.691], [5.884, 5.941, 24.494], [2.313, 7.635, 16.695], [9.43, 2.637, 20.756], [3.028, 7.688, 22.49], [5.543, 0.69, 22.69], [4.427, 2.437, 22.981], [2.567, 9.785, 19.525], [4.065, 0.622, 20.1], [9.444, 5.834, 20.886], [5.885, 9.434, 24.496], [7.391, 8.893, 20.074], [5.554, 7.688, 22.678], [0.104, 4.203, 13.956], [7.022, 0.689, 24.073], [6.937, 5.938, 19.639], [4.439, 9.438, 22.974], [2.016, 9.409, 15.833], [3.065, 2.439, 24.462], [6.049, 7.587, 20.402], [8.266, 4.177, 22.485], [3.237, 4.342, 20.143], [0.632, 5.939, 24.498], [0.915, 1.132, 19.756], [3.073, 9.439, 24.446], [1.292, 4.502, 20.208], [0.295, 0.69, 22.69], [3.014, 0.7, 22.495], [2.224, 5.563, 16.711], [6.556, 3.641, 17.173], [1.771, 4.183, 24.08], [8.316, 2.438, 24.453], [3.209, 5.631, 18.465], [0.306, 7.687, 22.681], [4.258, 6.05, 20.866], [8.279, 7.688, 22.48], [8.029, 0.205, 20.4], [8.024, 4.222, 20.454], [1.138, 7.736, 19.765], [0.631, 9.433, 24.497], [6.607, 3.097, 19.821], [4.425, 2.074, 15.7], [1.757, 8.17, 11.528], [0.69, 4.752, 17.783], [7.105, 5.867, 12.646], [8.389, 1.086, 18.665], [0.079, 1.697, 13.827], [5.453, 0.208, 15.431], [3.097, 2.165, 16.979], [4.099, 5.759, 15.783], [2.508, 3.625, 15.922], [10.182, 3.873, 16.122], [0.037, 10.104, 15.341], [4.426, 1.329, 18.141], [0.734, 9.956, 19.516], [4.01, 2.517, 20.79], [10.496, 2.234, 17.297], [9.172, 0.771, 16.787], [4.357, 4.001, 14.751], [6.456, 7.109, 16.839], [1.639, 6.333, 13.404], [3.046, 7.844, 20.262], [0.436, 5.916, 15.608], [6.852, 3.948, 12.524]]}, "structure_after_r2SCAN": {"cell_angstrom": [10.5, 10.5, 30.0], "elements": "O Si O O O O Si O O O Si O O O Si O O Si O Si O Si O O O Si O Si Si O Si Si O O O O Si O O O O O Si O O O O O Si Si Si Si O O O O O O O O Si O O Si Si Si O O Si O Si O Hf O O O Hf Hf Hf O O O Hf Hf O O O Hf Hf O O Hf O O O O Hf O O Hf Hf Hf O O O O O O Hf O Hf O O O O O Hf O Hf Hf O Hf O Hf O O O O O O Hf O Hf O O O O O Hf Hf O O O O O O O O O Sc V O O Sc O O V O O Sc Sc O O Sc O Sc", "tags": "1010111101100101101110101000101111011100001000010010101001000001011011002222222111221221121211111221122211222111212121212121212122112212121112111111111111111111111111", "positions_angstrom": [[2.17, 0.887, 16.51], [9.276, 6.598, 9.214], [2.595, 0.235, 11.568], [2.996, 5.014, 5.496], [6.504, 2.896, 10.974], [8.473, 0.083, 13.784], [0.306, 5.927, 13.952], [0.213, 10.061, 12.51], [1.563, 6.036, 7.227], [8.796, 6.432, 10.744], [10.198, 3.066, 12.807], [9.256, 2.443, 7.781], [2.486, 1.594, 9.221], [7.886, 8.477, 12.322], [8.118, 1.306, 7.67], [7.245, 0.336, 11.445], [3.438, 6.396, 11.364], [5.619, 5.34, 8.768], [5.991, 10.01, 13.63], [3.398, 0.6, 10.208], [8.516, 2.462, 15.552], [3.418, 9.474, 7.75], [6.807, 0.648, 16.5], [8.483, 7.932, 8.695], [2.324, 9.385, 13.854], [4.455, 5.193, 6.199], [5.246, 6.572, 5.837], [1.819, 4.564, 6.564], [7.346, 9.934, 12.763], [4.248, 5.209, 7.857], [1.753, 9.592, 12.333], [1.341, 3.982, 10.472], [6.348, 3.71, 14.435], [8.684, 3.31, 12.506], [0.328, 7.123, 9.16], [8.432, 4.915, 15.836], [10.069, 0.247, 13.807], [1.0, 5.504, 11.002], [0.644, 3.569, 9.068], [4.739, 2.2, 7.914], [10.146, 8.079, 6.786], [4.772, 8.794, 7.175], [8.321, 6.924, 12.24], [6.522, 4.073, 8.248], [7.016, 1.912, 6.636], [3.622, 9.763, 9.353], [6.17, 6.789, 8.295], [4.889, 1.065, 10.535], [5.922, 2.996, 7.157], [5.887, 7.631, 6.922], [6.492, 1.401, 10.478], [8.675, 8.676, 7.27], [2.976, 3.944, 10.504], [8.685, 10.321, 7.318], [0.736, 2.969, 11.578], [0.257, 4.085, 6.461], [2.465, 3.141, 7.085], [9.619, 6.743, 13.258], [2.119, 8.528, 7.604], [7.323, 1.287, 9.085], [10.026, 3.853, 7.914], [3.101, 0.407, 7.018], [5.366, 3.873, 5.897], [4.063, 4.906, 11.255], [0.922, 7.451, 7.666], [7.417, 3.635, 15.636], [4.475, 4.343, 12.718], [9.201, 5.213, 8.315], [1.902, 6.668, 11.717], [5.372, 5.195, 10.34], [3.167, 1.871, 7.765], [7.318, 8.254, 6.432], [9.364, 2.329, 22.85], [8.009, 9.333, 24.311], [2.758, 5.829, 24.321], [8.008, 5.828, 24.312], [9.376, 5.828, 22.844], [6.707, 4.076, 23.95], [9.376, 9.33, 22.842], [8.767, 4.205, 18.659], [5.903, 0.658, 19.763], [9.278, 6.853, 17.994], [1.462, 7.579, 23.95], [6.713, 7.58, 23.942], [-0.129, 9.785, 17.87], [7.95, 0.593, 22.36], [5.559, 2.331, 24.378], [6.242, 1.927, 18.115], [4.616, 7.582, 16.74], [2.7, 4.071, 22.369], [9.605, 9.734, 20.56], [1.454, 0.581, 23.958], [4.132, 9.402, 15.987], [4.332, 9.133, 20.773], [2.822, 3.306, 18.202], [4.587, 7.682, 18.697], [7.71, 5.872, 17.553], [0.306, 2.329, 24.38], [5.229, 4.077, 22.566], [0.031, 6.04, 19.269], [-0.211, 2.777, 19.036], [4.124, 5.829, 22.848], [-0.02, 4.077, 22.567], [5.568, 5.834, 24.37], [2.328, 7.668, 16.624], [8.97, 2.41, 20.672], [2.713, 7.581, 22.366], [5.228, 0.583, 22.566], [4.112, 2.33, 22.857], [2.394, 9.683, 19.248], [3.882, 0.513, 19.886], [9.29, 5.723, 20.774], [5.57, 9.328, 24.372], [7.138, 8.95, 19.99], [5.239, 7.581, 22.554], [0.165, 4.292, 13.814], [6.707, 0.582, 23.949], [6.81, 5.977, 19.489], [4.124, 9.331, 22.85], [1.994, 9.451, 15.784], [2.75, 2.332, 24.338], [5.877, 7.599, 20.311], [7.951, 4.07, 22.362], [2.905, 4.191, 20.168], [0.317, 5.833, 24.374], [0.779, 1.063, 19.596], [2.758, 9.332, 24.322], [0.946, 4.089, 20.103], [-0.02, 0.584, 22.567], [2.699, 0.593, 22.371], [2.079, 5.585, 16.818], [6.529, 3.687, 17.004], [1.455, 4.076, 23.957], [8.001, 2.331, 24.329], [2.274, 5.982, 18.845], [-0.009, 7.58, 22.557], [4.004, 5.886, 20.745], [7.964, 7.581, 22.356], [7.866, 0.302, 20.268], [7.698, 4.249, 20.337], [0.788, 7.872, 19.811], [0.316, 9.326, 24.373], [6.241, 3.222, 19.617], [4.395, 2.217, 15.574], [1.645, 8.231, 11.462], [0.475, 4.559, 17.626], [7.131, 5.984, 12.679], [8.245, 1.22, 18.507], [0.019, 1.813, 13.808], [5.362, 0.317, 15.254], [3.054, 2.285, 16.788], [4.043, 5.71, 16.044], [2.37, 3.698, 15.72], [10.258, 3.716, 15.915], [0.036, 10.15, 15.255], [4.28, 1.278, 17.973], [0.51, 9.831, 19.386], [3.706, 2.363, 20.672], [10.389, 2.093, 17.14], [8.986, 0.727, 16.628], [4.323, 4.131, 14.719], [6.509, 7.17, 16.655], [1.72, 6.39, 13.315], [2.781, 7.714, 19.994], [0.527, 5.959, 15.54], [6.859, 4.068, 12.434]]}, "run_times": ["melt and quench of 2 cells with the learned potential PET-MAD, 64 runs (166 atoms): 2,687 to 6,491 s each on 4 vCPUs (AMD EPYC, Intel Xeon).", "r²SCAN relaxation, 128 runs (166 atoms): 112 to 1,077 s each on 16 vCPUs (AMD EPYC, Intel Xeon).", "HSE06 single point, 4 runs (166 atoms): 555 to 1,062 s each on 16 vCPUs (AMD EPYC, Intel Xeon)."]}